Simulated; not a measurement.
{"property": "how strain changes a hop's barrier", "host": "4H-SiC", "formula": "SiC", "defect": "an interstitial Cl", "symbol": "Cl_i", "method": "Plane-wave PAW DFT in our DFT code, in a supercell of 160 sites with one k-point away from Γ, Gaussian smearing of 0.01 eV and no symmetry, at 0 K and without vibrations, dispersion or spin–orbit coupling. The starts are the lowest form and the highest saddle of the lowest path for long-range travel that a search with elastic bands had found in r²SCAN, without strain and with an older build. r²SCAN relaxed the atoms to 0.005 eV/Å without strain, and to 0.01 at each strain of the series. The saddle, to twice those forces, came from a minimum-mode search that tested its curvature and order once but not its ends, and was mostly followed by relaxations across that mode and our own Newton steps along it. HSE06 and PBEsol each moved the atoms again, without strain. Each method has its own lattice and elastic constants, and its cutoff's middle is 450 eV in r²SCAN, 390 eV in HSE06 and 390 eV in PBEsol. Each relaxed cell was searched for lower electronic states. A strained one starts from the unstrained structure and magnetic order, so another form may come lower under strain. Dipoles come from the stress less the perfect supercell's, averaged over the defect's own symmetry. Charged formation energies have Kumagai and Oba's correction, with r²SCAN's static permittivity and its slope in the strain. Their dipoles take the band edge's own slope, in place of the program's estimated offset. A barrier is a plain difference of energies.", "known_error": "This kind missed its check against measurements. The main methods missed five measured migration volumes, all small, by 93% of their mean size on average. Only one was in a host with a gap, germanium, where r²SCAN has the right sign but over twice the size. No saddle's anisotropy was checked. A migration volume can depend on the supercell's size, mostly in oxides and Ge. In r²SCAN a larger supercell changed 13 of 77 migration volumes by over 10% and 0.5 Å³, with a median of 19% among those. Ten of them were among the 32 in oxides, and two among the five in Ge.", "definitions": "Strain and stress are positive in tension. The conventional cell's a lies along x and its b in the plane of x and y, and tensors are listed as xx, yy, zz, yz, xz and xy. The elastic dipole is minus the formation energy's slope in the strain, with the atoms' chemical potentials fixed. The relaxation volume is that energy's slope in the pressure, where 1 Å³ is 6.24 meV/GPa. It's the crystal's change of volume at a fixed number of sites. An atom's listed neighbours are only its nearest, and may leave out bonds that are over about a tenth longer. A charged defect's values depend on where its electrons go, and have the Fermi level tied to the valence band's top unless they name the conduction band. Where a strain splits either edge, dipoles and slopes take its mean. The barrier is the saddle's energy over the lowest form's, which needn't lie beside it, and leaves out the defect's formation. The migration dipole is the saddle's less the mean over the lowest form's orientations, and a positive migration volume means that pressure raises the barrier. Under biaxial strain the crystal is a film on the named plane with a free face, and under uniaxial stress a bar along the named direction with free sides, both by linear elasticity. Slopes are for the printed orientation under each equivalent plane or direction. The series takes at each sign the one that lowers the energy most, as if the defect could turn, and does so for the form and the saddle separately, so it gives the easiest copy of this hop, which needn't be enough for long-range travel. The barrier's slopes hold only while a strain splits the lowest form's orientations by less than kT.", "notes": ["This charge needn't be the stable one at a given Fermi level.", "The series changes the barrier by more than the margin at which the search met another saddle on this path, another form and another path's top. No such rival was strained, so at the larger strains this needn't be the barrier to travel.", "Without strain, one such path runs only within one plane, or any equivalent one, and the search found none as low that spreads further."], "host_crystal": {"space_group": "P6_3mc", "a_b_c_Å": {"r²SCAN": [3.078, 3.078, 10.077], "HSE06": [3.073, 3.073, 10.056], "PBEsol": [3.078, 3.078, 10.075]}, "volume_per_atom_Å3": {"r²SCAN": 10.33, "HSE06": 10.28, "PBEsol": 10.33}, "bulk_modulus_GPa": {"r²SCAN": 227, "HSE06": 233, "PBEsol": 222}, "elastic_constants_in_r²SCAN_GPa": {"C11": 524, "C12": 108, "C13": 51, "C33": 573, "C44": 172, "C66": 208}, "band_gap_eV": {"r²SCAN": 2.61, "HSE06": 3.15, "PBEsol": 2.12}, "gap_under_pressure_meV_per_GPa": {"r²SCAN": 2.2, "HSE06": 2.4, "PBEsol": 1.1}}, "lowest_form": {"charge": 1, "net_spin_μB": 0, "structure_in_r²SCAN": {"point_group_within_0.1_Å": "m", "in_words": "One Cl lies between the sites, with 1 C at 1.68 Å and 1 Si at 2.02 Å. One Si lies between the sites, with 3 C at 1.84 to 1.96 Å, 1 Cl at 2.02 Å and 1 C at 2.12 Å. A site of Si, which in the perfect crystal has 4 neighbours at a mean 1.89 Å, is empty, with 3 C at 2.02 to 2.10 Å and 1 C at 2.48 Å from its middle. The host's other largest moves are C by 0.59 Å.", "nearest_atoms_Å": ["Si -0.20 0.12 -0.97", "Cl 0.36 -0.21 0.95", "C -0.20 0.12 2.50", "C -1.78 -0.82 -0.78", "C -0.17 1.95 -0.78", "C 1.49 -0.86 -0.87", "C -0.17 0.10 -3.09"]}, "Bader_charges_and_volumes_in_r²SCAN": "Cl -0.61 e and 14.2 Å³; Si +2.93 e and 3.7 Å³; the perfect host's C -2.89 e and 16.4 Å³; the perfect host's Si +2.89 e and 4.2 Å³", "elastic_dipole_eV": {"r²SCAN": [15.7, 13.0, 43.2, -0.9, 1.5, -2.3], "HSE06": [15.3, 12.8, 43.1, -0.9, 1.6, -2.2], "PBEsol": [15.1, 12.7, 40.2, -0.9, 1.6, -2.1]}, "relaxation_volume_Å3": {"r²SCAN": 17.0, "HSE06": 16.4, "PBEsol": 16.4}, "relaxation_volume_with_the_Fermi_level_at_the_conduction_band_Å3": {"r²SCAN": 17.4, "HSE06": 16.8, "PBEsol": 16.6}}, "saddle": {"charge": 1, "net_spin_μB": 0, "structure_in_r²SCAN": {"point_group_within_0.1_Å": "m", "in_words": "One Cl lies between the sites, with 1 C at 1.84 Å, 1 Si at 1.94 Å and 1 C at 2.01 Å. One Si lies between the sites, with 2 C at 1.74 to 1.75 Å and 1 Cl at 1.94 Å. A site of Si, which in the perfect crystal has 4 neighbours at a mean 1.89 Å, is empty, with 3 C at 2.10 to 2.24 Å and 1 C at 2.40 Å from its middle. The host's other largest moves are C by 0.52 Å and C by 0.35 Å.", "nearest_atoms_Å": ["Si -0.64 0.36 -0.57", "Cl 0.74 -0.43 0.54", "C -1.87 -0.86 -0.70", "C -0.18 2.04 -0.70", "C 1.86 -1.06 -0.78", "C -0.17 0.10 2.26"]}, "Bader_charges_and_volumes_in_r²SCAN": "Cl -0.61 e and 14.0 Å³; Si +2.83 e and 4.6 Å³", "elastic_dipole_eV": {"r²SCAN": [34.7, 23.6, 23.4, 0.4, -0.7, -9.6], "HSE06": [34.3, 23.5, 22.3, 0.4, -0.6, -9.3], "PBEsol": [32.5, 22.7, 21.9, 0.2, -0.4, -8.4]}, "relaxation_volume_Å3": {"r²SCAN": 19.2, "HSE06": 18.4, "PBEsol": 18.5}, "relaxation_volume_with_the_Fermi_level_at_the_conduction_band_Å3": {"r²SCAN": 19.6, "HSE06": 18.8, "PBEsol": 18.7}}, "hop": {"largest_moves_between_its_ends": "Si by (0.6, -0.4, -1.1) Å and Cl by (-0.5, 0.3, 0.7) Å", "barrier_eV": {"r²SCAN": 1.98, "HSE06": 2.12, "PBEsol": 1.83}, "migration_dipole_eV": {"r²SCAN": [20.3, 9.2, -19.8, 0.4, -0.7, -9.6], "HSE06": [20.2, 9.5, -20.8, 0.4, -0.6, -9.3], "PBEsol": [18.6, 8.8, -18.3, 0.2, -0.4, -8.4]}, "migration_volume_Å3": {"r²SCAN": 2.2, "HSE06": 1.9, "PBEsol": 2.1}, "slopes_of_the_barrier": {"meV_per_%_of_biaxial_strain": {"(0 0 1)": {"r²SCAN": -330, "HSE06": -338, "PBEsol": -313}}, "meV_per_%_of_strain_under_uniaxial_stress": {"[1 0 0], [0 1 0]": {"r²SCAN": -198, "HSE06": -199, "PBEsol": -182}, "[1 1 0]": {"r²SCAN": 0, "HSE06": -4, "PBEsol": -4}}}, "classical_rates_with_an_assumed_prefactor_of_1e13_per_s": {"at_400_°C": {"log10_of_hops_per_s": {"r²SCAN": -1.8, "HSE06": -2.8, "PBEsol": -0.7}, "factor_at_1_GPa_of_pressure": {"r²SCAN": 0.79, "HSE06": 0.81, "PBEsol": 0.8}, "range_of_the_methods_in_decades": 2.1}, "at_1000_°C": {"log10_of_hops_per_s": {"r²SCAN": 5.2, "HSE06": 4.6, "PBEsol": 5.7}, "factor_at_1_GPa_of_pressure": {"r²SCAN": 0.88, "HSE06": 0.9, "PBEsol": 0.89}, "range_of_the_methods_in_decades": 1.1}}}, "agreement_of_the_methods": "Each of the defect's volumes and slopes has 3 methods. Of the 7 that aren't close to zero, they agree on every sign, and their range is a median 4% of the largest size. With r²SCAN in VASP at 600 eV, on the same lattice, elastic constants and k-points, the migration volume is 2.2 Å³ against 2.2, which differs by 0% of the host's volume per atom. Its dipole's components change by up to 0.2 eV and its principal values by 0.2, of at most 25.8.", "series_in_r²SCAN": {"hydrostatic_pressure": {"volume_change_%": [-1.5, 0.0, 1.5], "pressure_GPa": [3.51, 0.0, -3.3], "lowest_form": {"mean_distance_from_Cl_to_its_1_nearest_C_Å": [1.671, 1.676, 1.682]}, "saddle": {"mean_distance_from_Cl_to_its_2_nearest_C_Å": [1.918, 1.929, 1.94]}, "barrier_eV": [2.026, 1.979, 1.933]}, "biaxial_strain_on_(0 0 1)": {"strain_%": [-2.0, -1.0, 0.0, 1.0, 2.0], "stress_GPa": [-13.58, -6.51, 0.0, 5.98, 11.45], "volume_change_per_unit_strain": 1.82, "lowest_form": {"mean_distance_from_Cl_to_its_1_nearest_C_Å": [1.667, 1.672, 1.676, 1.682, 1.687]}, "saddle": {"mean_distance_from_Cl_to_its_2_nearest_C_Å": [1.905, 1.916, 1.929, 1.942, 1.953]}, "barrier_eV": [2.628, 2.305, 1.979, 1.643, 1.303]}, "uniaxial_stress_along_[1 0 0]_unless_another_is_named": {"strain_%": [-1.0, 0.0, 1.0], "stress_GPa": [-5.12, 0.0, 4.86], "volume_change_per_unit_strain": 0.73, "lowest_form": {"direction": ["[1 1 0]", null, "[1 0 0]"], "mean_distance_from_Cl_to_its_1_nearest_C_Å": [1.675, 1.676, 1.679]}, "saddle": {"direction": ["[1 1 0]", null, "[1 0 0]"], "mean_distance_from_Cl_to_its_2_nearest_C_Å": [1.927, 1.929, 1.935]}, "barrier_eV": [2.011, 1.979, 1.795]}}, "run_times": ["r²SCAN relaxation and search for lower states of the perfect supercell, in our DFT code (160 atoms): 68 s on 8 vCPUs (AMD EPYC).", "r²SCAN relaxation and search for lower states, in our DFT code (161 atoms): 90 s on 8 vCPUs (AMD EPYC).", "r²SCAN relaxations and searches for lower states under strain of the perfect supercell, in our DFT code, 4 runs (160 atoms): 89 to 167 s each on 8 vCPUs (AMD EPYC).", "r²SCAN relaxations and searches for lower states under strain, in our DFT code (161 atoms): 458 s on 8 vCPUs (AMD EPYC).", "r²SCAN saddle search and search for lower states, in our DFT code (161 atoms): 258 s on 8 vCPUs (AMD EPYC).", "r²SCAN saddle searches and searches for lower states under strain, in our DFT code (161 atoms): 686 s on 8 vCPUs (AMD EPYC).", "HSE06 relaxation and search for lower states of the perfect supercell, in our DFT code (160 atoms): 23 s on one H100.", "HSE06 relaxation and search for lower states, in our DFT code (161 atoms): 20 s on one H200.", "HSE06 saddle search and search for lower states, in our DFT code (161 atoms): 26 s on one H200.", "PBEsol relaxation and search for lower states of the perfect supercell, in our DFT code (160 atoms): 33 s on 8 vCPUs (AMD EPYC).", "PBEsol relaxation and search for lower states, in our DFT code (161 atoms): 33 s on 8 vCPUs (AMD EPYC).", "PBEsol saddle search and search for lower states, in our DFT code (161 atoms): 45 s on 8 vCPUs (AMD EPYC)."]}